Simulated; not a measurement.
{"formula": "K2Bi2Al2O7", "space_group": "P-3m1", "property": "spin–orbit splittings at the band edges", "method": {"name": "r²SCAN with spin–orbit coupling", "program": "dft", "known_error": "In our tests on 11 semiconductors with no atom heavier than tellurium, r²SCAN's split-off energies were typically 5% under the measured ones (in Carrier and Wei, arXiv:cond-mat/0403409), while its gaps are usually too narrow, and its spin splittings have had only one test against measurement (Sakano et al., arXiv:1205.3005)."}, "notes": ["The bands, and so the gap, were made self-consistent with spin–orbit coupling, with no atom moved.", "The crystal has an inversion, which with time reversal keeps every level twofold, so no band's spins are split."], "structure": {"cell": {"a": 5.744, "c": 8.059}, "sites": [["K", "2d", "1/3", "2/3", 0.4166], ["Bi", "2d", "1/3", "2/3", 0.8556], ["Al", "2c", 0, 0, 0.2155], ["O", "1a", 0, 0, 0], ["O", "6i", 0.1659, 0.8341, 0.7076]], "relaxed_in": "r²SCAN", "starting_structure": "a calculated one, made by putting other elements into a structure from the Materials Project or the Crystallography Open Database and relaxing it with the learned potential PET-OMat"}, "values": {"r²SCAN_gap_without_the_coupling_eV": 3.57, "r²SCAN_gap_with_the_coupling_eV": 3.53, "valence_top_at": "Γ", "conduction_bottom_at": "K", "valence_spin_splitting_meV": 0, "valence_spin_splitting_coefficient_α_eV_Å": 0, "conduction_spin_splitting_meV": 0, "conduction_spin_splitting_coefficient_α_eV_Å": 0}, "ground_state": {"method": "r²SCAN", "program": "dft", "energy_above_hull_meV_per_atom": 11, "magnetic_order": "none"}, "notes_on_the_results": {"notes": ["Without the coupling, neither edge is a threefold level that lies clear of the other bands, so no split-off energy is given.", "The remaining notes are on the crystal's structure and ground state.", "Without spin–orbit coupling, a wide gap in r²SCAN of an oxide of Bi is typically within about 10% of the measured edge of absorption."]}, "run_times": {"this_property": ["r²SCAN+SOC single point with band energies (13 atoms, 48 k-points, with a search for the band edges over many further k-points): 7 s on 16 vCPUs (Intel Xeon)."]}}